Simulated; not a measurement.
{"formula": "Sr3Ga3NbSi2O14", "space_group": "P321", "property": "phonon spectrum", "method": {"name": "harmonic phonons by finite displacements in r²SCAN", "program": "The DFT code for the forces and phonopy 4.13 for the interpolation, with our own scripts for the force constants and sums", "known_error": "In our tests of r²SCAN on insulators without moments, the highest optical frequency at Γ, without any longitudinal shift, was typically 1.3% from the measured one (91 crystals) and the entropy at 298 K 1.2% (62), with nine in ten within about 6 and 4%, but one soft polar mode was 30% too low."}, "notes": ["The force constants are from frozen waves at 4 distinct wavevectors, on a superlattice that is at least 10 Å across.", "The LO–TO splitting is from Born charges and ε∞ found by perturbation theory with r²SCAN.", "The optical frequencies at Γ are without the shift of the longitudinal modes.", "The sums over the modes are given whether or not the crystal survives to each temperature, and leave out anharmonicity and thermal expansion.", "An instability between the calculated wavevectors could be missed, as could a weak one to a uniform strain.", "The Debye temperature is that of a Debye spectrum with the same mean frequency, and can lie far from the usual one, which rests on the sound waves.", "The dispersion's lines are in the reciprocal axes of the conventional cell, and run from Γ up to the wave that doubles the primitive cell. A point with * is interpolated, which is least sure for the lowest branches, and can make a real mode imaginary. At ζ = 0 the longitudinal modes have their shift for that direction.", "The remaining notes are on the crystal's structure and ground state.", "In a wide-gap oxide of Ti, V, Nb, Ta, Mo or W, the gap in r²SCAN is typically 0 to 15% below the measured edge of absorption, by our tests."], "caution": "The crystal's structure or ground state is in some doubt; see the notes after the results.", "values": {"has_imaginary_modes": false, "highest_frequency_cm-1": 1037, "optical_frequencies_at_gamma_cm-1": [65, 98, 98, 104, 113, 113, 122, 122, 125, 131, 146, 146, 151, 170, 170, 181, 181, 194, 197, 197, 205, 225, 225, 242, 243, 257, 257, 262, 293, 293, 307, 307, 313, 327, 327, 344, 433, 433, 443, 443, 474, 474, 503, 513, 513, 546, 546, 548, 588, 588, 592, 601, 621, 650, 650, 686, 686, 792, 872, 872, 888, 891, 929, 929, 992, 999], "highest_longitudinal_frequency_at_gamma_cm-1": 1034, "frequencies_at_zone_boundary_cm-1": {"M": [60, 61, 70, 80, 84, 87, 97, 105, 108, 115, 125, 126, 140, 145, 145, 156, 169, 175, 176, 182, 193, 196, 204, 205, 226, 231, 240, 248, 250, 270, 271, 295, 301, 304, 308, 309, 320, 324, 351, 434, 436, 440, 469, 473, 474, 512, 529, 539, 546, 548, 568, 577, 580, 598, 600, 613, 655, 680, 688, 693, 792, 871, 889, 890, 905, 925, 963, 995, 997], "L": [75, 86, 87, 96, 96, 103, 105, 108, 113, 115, 117, 125, 133, 141, 147, 161, 166, 170, 175, 180, 185, 193, 197, 202, 205, 216, 218, 226, 234, 252, 260, 266, 301, 308, 310, 317, 344, 346, 373, 432, 443, 451, 461, 474, 481, 499, 506, 513, 544, 549, 551, 554, 560, 600, 617, 648, 652, 666, 687, 697, 812, 874, 887, 890, 899, 914, 930, 1016, 1023], "A": [86, 86, 95, 95, 98, 98, 106, 106, 117, 117, 121, 129, 129, 134, 141, 141, 169, 169, 178, 185, 185, 194, 198, 204, 204, 213, 219, 219, 230, 258, 261, 281, 290, 290, 326, 326, 343, 343, 376, 436, 436, 444, 444, 484, 484, 488, 518, 518, 542, 552, 552, 555, 555, 586, 626, 649, 649, 682, 682, 713, 814, 873, 873, 890, 895, 920, 920, 1012, 1037]}, "dispersion_cm-1": {"(ζ, 0, 0)": {"ζ = 0": [0, 0, 0, 65, 98, 101, 104, 113, 113, 122, 125, 126, 131, 146, 147, 151, 170, 172, 181, 194, 196, 197, 205, 223, 225, 226, 242, 243, 257, 260, 262, 293, 303, 307, 307, 313, 327, 333, 344, 433, 440, 443, 471, 474, 476, 503, 513, 540, 546, 548, 553, 588, 591, 592, 601, 621, 650, 682, 686, 700, 792, 872, 888, 891, 902, 929, 962, 992, 999], "ζ = 1/4*": [36, 38, 56, 72, 95, 96, 100, 106, 114, 114, 120, 128, 134, 145, 148, 158, 168, 173, 184, 187, 190, 195, 205, 221, 224, 230, 233, 248, 253, 260, 268, 295, 305, 306, 308, 311, 322, 327, 349, 433, 438, 441, 471, 473, 474, 508, 520, 540, 545, 548, 559, 584, 587, 595, 600, 618, 652, 681, 687, 697, 792, 871, 888, 891, 904, 927, 962, 993, 998], "ζ = 1/2": [60, 61, 70, 80, 84, 87, 97, 105, 108, 115, 125, 126, 140, 145, 145, 156, 169, 175, 176, 182, 193, 196, 204, 205, 226, 231, 240, 248, 250, 270, 271, 295, 301, 304, 308, 309, 320, 324, 351, 434, 436, 440, 469, 473, 474, 512, 529, 539, 546, 548, 568, 577, 580, 598, 600, 613, 655, 680, 688, 693, 792, 871, 889, 890, 905, 925, 963, 995, 997]}, "(ζ, ζ, 0)": {"ζ = 0": [0, 0, 0, 65, 98, 101, 104, 113, 113, 122, 125, 126, 131, 146, 147, 151, 170, 172, 181, 194, 196, 197, 205, 223, 225, 226, 242, 243, 257, 260, 262, 293, 303, 307, 307, 313, 327, 333, 344, 433, 440, 443, 471, 474, 476, 503, 513, 540, 546, 548, 553, 588, 591, 592, 601, 621, 650, 682, 686, 700, 792, 872, 888, 891, 902, 929, 962, 992, 999], "ζ = 1/3*": [49, 49, 64, 86, 89, 89, 106, 111, 111, 122, 122, 129, 138, 147, 152, 153, 153, 172, 172, 187, 187, 195, 202, 202, 234, 234, 244, 253, 253, 269, 269, 290, 299, 306, 306, 310, 322, 322, 351, 435, 435, 437, 471, 471, 473, 514, 537, 537, 545, 548, 571, 575, 575, 600, 600, 612, 668, 668, 689, 689, 791, 868, 890, 890, 918, 918, 961, 996, 996], "ζ = 1/2": [60, 61, 70, 80, 84, 87, 97, 105, 108, 115, 125, 126, 140, 145, 145, 156, 169, 175, 176, 182, 193, 196, 204, 205, 226, 231, 240, 248, 250, 270, 271, 295, 301, 304, 308, 309, 320, 324, 351, 434, 436, 440, 469, 473, 474, 512, 529, 539, 546, 548, 568, 577, 580, 598, 600, 613, 655, 680, 688, 693, 792, 871, 889, 890, 905, 925, 963, 995, 997]}, "(0, 0, ζ)": {"ζ = 0": [0, 0, 0, 77, 98, 98, 113, 113, 113, 122, 122, 125, 134, 146, 146, 170, 170, 174, 181, 181, 194, 197, 197, 205, 225, 225, 243, 244, 257, 257, 289, 293, 293, 307, 307, 327, 327, 337, 344, 433, 433, 443, 443, 474, 474, 512, 513, 513, 546, 546, 548, 588, 588, 601, 615, 650, 650, 686, 686, 725, 792, 872, 872, 891, 891, 929, 929, 999, 1034], "ζ = 1/4*": [53, 54, 82, 94, 101, 102, 107, 114, 116, 120, 121, 128, 128, 134, 146, 163, 164, 166, 173, 176, 187, 191, 202, 208, 211, 220, 236, 238, 239, 248, 282, 286, 293, 302, 314, 329, 332, 336, 367, 432, 438, 442, 443, 476, 486, 499, 505, 522, 546, 547, 549, 567, 578, 591, 622, 645, 653, 684, 686, 718, 805, 872, 873, 890, 894, 924, 925, 1006, 1035], "ζ = 1/2": [86, 86, 95, 95, 98, 98, 106, 106, 117, 117, 121, 129, 129, 134, 141, 141, 169, 169, 178, 185, 185, 194, 198, 204, 204, 213, 219, 219, 230, 258, 261, 281, 290, 290, 326, 326, 343, 343, 376, 436, 436, 444, 444, 484, 484, 488, 518, 518, 542, 552, 552, 555, 555, 586, 626, 649, 649, 682, 682, 713, 814, 873, 873, 890, 895, 920, 920, 1012, 1037]}}, "density_of_states": {"bin_width_cm-1": 100, "percent_of_modes": [8, 24, 15, 9, 9, 12, 8, 1, 6, 4, 2]}, "mean_frequency_cm-1": 396, "mean_frequency_by_element_cm-1": {"Sr": 132, "Ga": 248, "Nb": 246, "Si": 587, "O": 467}, "debye_temperature_of_the_mean_frequency_K": 759, "widest_gap_cm-1": 66, "branch_groups": [{"branches": 39, "range_cm-1": [0, 376], "kinetic_energy_percent": {"O": 46, "Sr": 23, "Ga": 20}}, {"branches": 21, "range_cm-1": [432, 725], "kinetic_energy_percent": {"O": 83}}, {"branches": 1, "range_cm-1": [791, 814], "kinetic_energy_percent": {"O": 95}}, {"branches": 6, "range_cm-1": [868, 963], "kinetic_energy_percent": {"O": 76, "Si": 23}}, {"branches": 2, "range_cm-1": [992, 1037], "kinetic_energy_percent": {"O": 55, "Si": 45}}], "zero_point_energy_meV_per_atom": 73.6, "vibrational_free_energy_meV_per_atom": {"50 K": 73, "100 K": 72, "200 K": 62, "298 K": 45, "600 K": -41, "1000 K": -209}, "vibrational_entropy_J_per_K_mol_atoms": {"50 K": 1.4, "100 K": 5.4, "200 K": 13.2, "298 K": 19.7, "600 K": 34.1, "1000 K": 46.1}, "isochoric_heat_capacity_J_per_K_mol_atoms": {"50 K": 3.3, "100 K": 8.2, "200 K": 14.5, "298 K": 18.1, "600 K": 22.6, "1000 K": 24.0}, "isochoric_specific_heat_at_298_K_J_per_g_K": 0.494, "mean_on_site_force_constant_N_per_m": {"Sr": 109, "Ga": 365, "Nb": 464, "Si": 737, "O": 268}, "rms_displacement_along_one_axis_at_298_K_Å": {"Sr": 0.087, "Ga": 0.074, "Nb": 0.071, "Si": 0.072, "O": 0.097}, "rms_displacement_along_one_axis_at_0_K_Å": {"Sr": 0.041, "Ga": 0.038, "Nb": 0.034, "Si": 0.042, "O": 0.059}, "rms_displacement_by_axis_at_298_K_Å": {"Sr": {"c": 0.084, "perpendicular to c": 0.088}, "Ga": {"c": 0.07, "perpendicular to c": 0.076}, "Nb": {"c": 0.064, "perpendicular to c": 0.074}, "Si": {"c": 0.071, "perpendicular to c": 0.073}, "O": {"c": 0.09, "perpendicular to c": 0.1}}}, "structure": {"cell": {"a": 8.3, "c": 5.081}, "sites": [["Sr", "3e", 0.4281, 0, 0], ["Ga", "3f", 0.746, 0, 0.5], ["Nb", "1a", 0, 0, 0], ["Si", "2d", "1/3", "2/3", 0.464], ["O", "2d", "1/3", "2/3", 0.7782], ["O", "6g", 0.0941, 0.2217, 0.7682], ["O", "6g", 0.1668, 0.6927, 0.3305]], "relaxed_in": "r²SCAN", "starting_structure": "a calculated one from the Materials Project"}, "ground_state": {"method": "r²SCAN", "program": "dft", "energy_above_hull_meV_per_atom": 0, "magnetic_order": "none"}, "notes_on_the_results": {"notes": ["The zone's boundary is listed only where a wave doubles the cell. The softest mode there has 34% of its kinetic energy on O, 24% on Ga, 21% on Nb and 19% on Sr, and moves the atoms mostly along c. O moves furthest.", "The remaining notes are on the crystal's structure and ground state.", "Learned potentials relaxed some other structures of this formula and put them higher, and DFT didn't calculate them, so one may still be lower."]}, "run_times": {"this_property": ["r²SCAN single point (23 atoms, 72 k-points): 29 s on 4 vCPUs (AMD EPYC).", "r²SCAN single point, 109 runs: from 8 s (23 atoms, 72 k-points) to 36 s (46 atoms, 36 k-points) on 16 vCPUs (AMD EPYC), summing to 45 min.", "r²SCAN DFPT permittivity and Born charges with their ground state (23 atoms, 36 k-points, further k-points of its own for the field's response): 17 s on 16 vCPUs (AMD EPYC).", "phonopy, phonon spectrum and thermal properties from given force constants (23 atoms): 7 s on 4 vCPUs (AMD EPYC).", "phonopy, phonon density of states from given force constants (23 atoms): 4 s on 4 vCPUs (AMD EPYC).", "phonopy, phonon dispersion from given force constants (23 atoms): 2 s on 4 vCPUs (AMD EPYC).", "Together these used 12 vCPU-hours."]}}